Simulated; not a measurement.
{"title": "COF₂ breaking the last Si–O back bond of (*O)SiF₃, on amorphous SiO₂ with 4.1 F per nm² (after 1 HF), at site 2", "sort": "cleavage of the last back bond", "process": "chemical etching, by neutral molecules or atoms in a vacuum, with no ions, light or solvent", "equation": "(*O)SiF₃ + COF₂(g) → *OCOF + SiF₄(g)", "notation": "A star marks an atom that is bound to the rest of the solid, a dot a dangling bond, and (g) one molecule or atom in the gas.", "surface": "amorphous SiO₂ with 4.1 F per nm². The surface had already been through (*O)₂SiF₂ + HF(g) → (*O)SiF₃ + *OH. Each earlier step gave the lowest such product that a search found, whatever its barrier. The values are those of this slab's site 2 alone, and a glass's other sites can differ widely, even with the same formula.", "molecules": ["COF₂, carbonyl fluoride"], "series": [{"series": "A molecule breaks one of a surface atom's bonds (the proton's relay: none; the surface: amorphous SiO₂ with 4.1 F per nm²; the site: 2; the bond: to *O (a back bond); the atom's end groups: F₃; the atom's bonds to the solid: 1; the earlier steps: 1 × HF)", "what_changes": "the etchant", "here": "COF₂"}, {"series": "A molecule breaks one of a surface atom's bonds (the etchant: COF₂; the proton's relay: none; the atom's end groups: F₃; the atom's bonds to the solid: 1; the earlier steps: 1 × HF; the kind of bond: one to the solid)", "what_changes": "the surface and its site", "here": "amorphous SiO₂ with 4.1 F per nm²; site 2; (*O)SiF₃; bond to *O (a back bond)"}, {"series": "A molecule breaks one of a surface atom's bonds (the etchant: COF₂; the proton's relay: none; the surface: amorphous SiO₂ with 4.1 F per nm²; the site: 2; the atom's end groups at first: F₂; the kind of bond: one to the solid; the earlier steps' gas: HF)", "what_changes": "the number of earlier steps on that atom", "here": "1, (*O)SiF₃, bond to *O (a back bond)"}], "method": {"slab": "The slab was cut from a glass that the learned potential PET-MAD-S 1.6 quenched from the melt, and that r²SCAN+rVV10 relaxed to zero stress. Its lower part is held, and the cut bonds there are capped with H or OH. That potential chose which silanols to condense, and annealed the top, and r²SCAN+rVV10 then chose among several forms. F took the place of every silanol's OH, and one Si bears two. For this record DFT relaxed all but the 34 held atoms of the slab's 97 (Si₂₉H₇O₅₄F₇), in a periodic cell of 12.05 by 12.04 Å at 91° (1.45 nm²) that is 25 Å high. The cell's sides and the held atoms' places were set beforehand, with our DFT code, another plane-wave PAW code.", "dft": "Plane-wave PAW DFT in VASP 6.6.1, with a cutoff of 500 eV, the Γ point alone, Gaussian smearing of 0.01 eV and a dipole correction. Each gas is one molecule in a box, at the same cutoff. The PAW datasets are VASP's C_GW_new, F_GW_new, H_GW, O_GW_new and Si, whose projectors are applied in real space on slabs. Structures were converged on r²SCAN+rVV10's own forces, to 0.03 eV/Å unless a doubt says otherwise, by our optimiser, in which a learned potential only chooses the next point. Each energy is then a single point from a fresh start, with its total moment held at a whole number. Where a closed shell on a slab had orbitals that polarise easily, or a narrow gap, a start with opposed moments was tried too, and a triplet if that won, if the gap was narrow or, in r²SCAN+rVV10, if one atom had filled and empty levels close together. A molecule with a small gap was tried at other total moments. Other methods began from r²SCAN+rVV10's moments, and on a slab kept an open shell's total. The lowest state is given, and that search can miss a lower one. The values in HSE06-D3(BJ), rev-vdW-DF2 and RPBE are such single points on r²SCAN+rVV10's structures, and not those methods' own minima or saddles. RPBE has no dispersion term, so can put a state that dispersion binds, as it does a large adsorbed molecule, far too high. Short launches in RPBE start each run, seed its spins, and print the charges of r²SCAN+rVV10's orbitals, which they then hold still. Their energies and forces, of which VASP can warn, aren't used. HSE06's exact exchange is on VASP's coarser grid (PRECFOCK = Fast), which by an estimate puts about 1% of such cases off by 0.02 to 0.05 eV, or over 10% of a small value.", "search": "Paths were searched with the potential PET-MAD (PET-MAD-S 1.6, learned from r²SCAN without spin), with D3(BJ) added. From 1 choice of reacting atoms it relaxed 112 poses with the bonds half made, tried to climb from 5 of them to saddles, and drove the bonds from 10 other starts, and found 11 paths, repeats included. 5 of the lowest paths were then tried in DFT. The record gives one that runs downhill from the gas if there is one, and otherwise the lowest, preferring those without side reactions. Each saddle has a negative curvature in DFT, and was followed down on both sides. A lower path, or another reaction altogether, may exist. Any barrier between the gas and the path's start wasn't searched for in DFT. Beside those counts, a second search from 24 new starts, with another learned potential, offered DFT two further paths. The path that is given came from it. The lowest product was also sought by a second search, from new starts.", "clusters": "A value “on a cluster” is the slab's in HSE06-D3(BJ), plus the named method's less HSE06-D3(BJ)'s on CH3F5O2Si2, which is cut from each structure around the reacting atoms, with H on its 3 cut bonds. A gas is its own cluster. Those runs are PySCF's, all-electron and scalar-relativistic (X2C), with density fitting and no counterpoise correction. The functionals are in x2c-TZVPPall with added diffuse functions, and the VV10 and rVV10 terms are evaluated on densities that were converged without them. CCSD(T) is on restricted Hartree–Fock orbitals in x2c-TZVPPall, with a frozen core, and without the empty natural orbitals that MP2 and HSE06 hardly fill. MP2 adds those orbitals and the step to x2c-QZVPPall with diffuse functions, without extrapolating. Whatever the cluster leaves out, such as most of a molecule's binding by dispersion, stays the hybrid's. As a test of the cut, the change from r²SCAN+rVV10 to HSE06-D3(BJ) in the barrier differs by 0.09 eV between cluster and slab, or 7% of that value. In six steps of deposition, ωB97M-V's values on a cluster lay a mean 0.07 eV (6%) from its values on the whole slab in our DFT code, mostly binding more, and 0.19 eV (25%) for one adsorption.", "zero_point_terms": "They are harmonic, from the vibrations of 10 atoms at and around the reacting bonds, with all the others held. DFT's are from central differences of 0.03 Å, which soften the turning of an X–H, so that a free H₂'s or HF's reads up to about 200i cm⁻¹. "}, "known_errors": ["Where 17 saddles from the same search were set against experiments, mostly for small molecules on silicon and metals, r²SCAN+rVV10's energy from the gas was off by 0.38 eV on average (70% of their mean size), and too low in 16. Against seven measured activation energies of eliminations from silanes, halodisilanes and germanes in the gas, r²SCAN+rVV10 with zero-point terms was off by 0.18 eV on average (8%), and missed our mark on the changes between like reactions (0.28 eV off, or about 100% of their mean size). On those molecules ωB97M-V (7%) and CCSD(T) (5%) met our marks. The highest step of one atom's removal didn't predict the measured activation energies of eight whole etches of Si and SiO₂, and missed our mark. Three of those, all by halogens or their atoms, had a stage for which no path to a stable product was found, and the other five were off by 0.8 eV on average (about 80%). These checks, and any counts of repeated searches, are from calculations in our DFT code, another code. The quickest 26 of 28 steps that were searched afresh in both codes had the same sort of outcome, though in one a search found only a part of the path. Their r²SCAN+rVV10 barriers and other energies differed by a mean 0.018 eV (under 2%), and by at most 0.05 eV but for two reaction energies (0.13 and 0.28 eV), whose searches probably found different products. The other 2 weren't compared.", "In a random 44 steps with a whole barrier, a harder search from another seed moved that by a mean 0.04 eV (3%), and lowered no highest saddle by over 0.05 eV, but in two it found only a barrier 0.3 or 0.5 eV (5 or 48%) higher. Of eight with a partial or stray path, it lowered one by 1.05 eV (75% of those barriers' mean). Of 11 with no barrier, it gave a saddle in one. ", "Energies are electronic ones, extrapolated to no smearing, with no zero-point, thermal or entropy terms and no spin–orbit coupling. They hold for this slab and coverage, and the slab's size wasn't varied for this case.", "A surface that earlier steps prepared may not be in its lowest form. "], "reacting_bonds": {"mechanism_searched": "The reacting Si atom gains F, and the O atom from which it parts gains COF.", "site_and_mechanism": "directly", "bonds_to_form": ["Si72–F100", "O70–C98"], "bonds_to_break": ["F100–C98", "Si72–O70"]}, "outcome": "Two saddles were found on the path.", "values": [{"quantity": "barrier", "definition": "The energy of saddle 1 less that of the path's start. It's the path's largest rise from a minimum to a later saddle.", "eV": {"r²SCAN+rVV10": 1.21, "CCSD(T) on a cluster": 1.56, "HSE06-D3(BJ)": 1.44, "rev-vdW-DF2": 1.27, "RPBE": 1.89, "ωB97M-V on a cluster": 1.42}, "agreement": "The slab's 3 methods with dispersion span 0.23 eV, or 19% of r²SCAN+rVV10's value.", "zero_point_term_to_add_eV": {"r²SCAN+rVV10": 0.01}}, {"quantity": "saddle's energy from the gas", "definition": "The energy of saddle 1 less that of the reactants apart. It's negative where the saddle lies below the gas's level.", "eV": {"r²SCAN+rVV10": 0.93, "CCSD(T) on a cluster": 1.36, "HSE06-D3(BJ)": 1.25, "rev-vdW-DF2": 1.09, "RPBE": 2.02, "ωB97M-V on a cluster": 1.21}, "agreement": "The slab's 3 methods with dispersion agree on the sign, and span 0.32 eV, or 34% of r²SCAN+rVV10's value. RPBE, without dispersion, has the same sign as r²SCAN+rVV10.", "zero_point_term_to_add_eV": {"r²SCAN+rVV10": 0.03}}, {"quantity": "reverse barrier", "definition": "The energy of saddle 1 less that of the path's end. It's the largest such rise on the way back from the path's end.", "eV": {"r²SCAN+rVV10": 1.63, "CCSD(T) on a cluster": 2.07, "HSE06-D3(BJ)": 1.91, "rev-vdW-DF2": 1.73, "RPBE": 2.34, "ωB97M-V on a cluster": 1.89}, "agreement": "The slab's 3 methods with dispersion span 0.28 eV, or 17% of r²SCAN+rVV10's value.", "zero_point_term_to_add_eV": {"r²SCAN+rVV10": 0.01}}, {"quantity": "largest rise", "definition": "Each method's own largest rise from one state to a later one, between the reactants and the products, among the states that it calculated. In r²SCAN+rVV10 it's from the path's start to saddle 1.", "eV": {"r²SCAN+rVV10": 1.21, "CCSD(T) on a cluster": 1.56, "HSE06-D3(BJ)": 1.44, "rev-vdW-DF2": 1.27, "RPBE": 2.02, "ωB97M-V on a cluster": 1.42}, "agreement": "The slab's 3 methods with dispersion span 0.23 eV, or 19% of r²SCAN+rVV10's value.", "zero_point_term_to_add_eV": {"r²SCAN+rVV10": 0.01}}, {"quantity": "adsorption energy", "definition": "The energy of the path's start less that of the reactants apart. It's negative where the gas binds, before it reacts. Only places near the reacting sites were searched.", "eV": {"r²SCAN+rVV10": -0.29, "CCSD(T) on a cluster": -0.2, "HSE06-D3(BJ)": -0.19, "rev-vdW-DF2": -0.19, "RPBE": 0.13, "ωB97M-V on a cluster": -0.21}, "agreement": "The slab's 3 methods with dispersion agree on the sign, and span 0.10 eV, or 34% of r²SCAN+rVV10's value. RPBE, without dispersion, has the opposite sign to r²SCAN+rVV10.", "zero_point_term_to_add_eV": {"r²SCAN+rVV10": 0.02}}, {"quantity": "reaction energy", "definition": "The energy of the products apart less that of the reactants apart. It's negative where the step releases energy. The surface after was relaxed from this path's end, and may not be in its lowest form.", "eV": {"r²SCAN+rVV10": -0.28, "CCSD(T) on a cluster": -0.3, "HSE06-D3(BJ)": -0.26, "rev-vdW-DF2": -0.31, "RPBE": -0.5, "ωB97M-V on a cluster": -0.26}, "agreement": "The slab's 3 methods with dispersion agree on the sign, and span 0.05 eV, or 18% of r²SCAN+rVV10's value. RPBE, without dispersion, has the same sign as r²SCAN+rVV10.", "zero_point_term_to_add_eV": {"r²SCAN+rVV10": 0.0}}, {"quantity": "reaction energy to the lowest product found", "definition": "The same equation's energy, to the lowest product of a separate search over sites and conformers, which a learned potential proposed and DFT relaxed. No path to that product was calculated. This case's series take this value. Its route or site: directly. In it O70 is bonded to C98 and Si79; C98 is bonded to O99, F101 and O70. r²SCAN+rVV10 chose that product, and in RPBE the record's other one is lower.", "eV": {"r²SCAN+rVV10": -0.41, "HSE06-D3(BJ)": -0.3, "rev-vdW-DF2": -0.38}}, {"quantity": "reaction energy before anything leaves", "definition": "The energy of the path's end less that of the reactants apart.", "eV": {"r²SCAN+rVV10": -0.7, "CCSD(T) on a cluster": -0.7, "HSE06-D3(BJ)": -0.66, "rev-vdW-DF2": -0.64, "RPBE": -0.32, "ωB97M-V on a cluster": -0.68}, "agreement": "The slab's 3 methods with dispersion agree on the sign, and span 0.06 eV, or 9% of r²SCAN+rVV10's value. RPBE, without dispersion, has the same sign as r²SCAN+rVV10.", "zero_point_term_to_add_eV": {"r²SCAN+rVV10": 0.01}}, {"quantity": "desorption energy of what leaves", "definition": "The energy of the products apart less that of the path's end. It includes the surface's relaxation afterwards, and no barrier to it was searched for.", "eV": {"r²SCAN+rVV10": 0.43, "CCSD(T) on a cluster": 0.41, "HSE06-D3(BJ)": 0.4, "rev-vdW-DF2": 0.34, "RPBE": -0.17, "ωB97M-V on a cluster": 0.42}, "agreement": "The slab's 3 methods with dispersion agree on the sign, and span 0.09 eV, or 21% of r²SCAN+rVV10's value. RPBE, without dispersion, has the opposite sign to r²SCAN+rVV10.", "zero_point_term_to_add_eV": {"r²SCAN+rVV10": -0.01}}], "rate_constants": {"about": "log₁₀ of rates in s⁻¹ over one saddle at one site, by harmonic transition-state theory. Each takes its method's energies, and r²SCAN+rVV10's quantum vibrations of the atoms that the zero-point terms cover, with those under 50 cm⁻¹ raised to that. The spread is that of the methods with dispersion. It isn't the whole error, since tunnelling, other paths, anharmonic motion and the other atoms' entropy are left out. None is given where a barrier is too low for the theory, or from a molecule that the method binds by under 3kT. They haven't been checked against measurements, and aren't rates of growth or etching.", "tables": [{"of": "From the gas over saddle 1. It's for a free site and an ideal gas at 1 Torr, and holds while adsorbed molecules mostly desorb again. None is given where they would mostly fill the site.", "rates": [{"celsius": 25, "log10_per_second": {"r²SCAN+rVV10": -16.3, "CCSD(T) on a cluster": -23.7, "HSE06-D3(BJ)": -21.8, "rev-vdW-DF2": -19.1, "RPBE": -34.8, "ωB97M-V on a cluster": -21.2}, "spread_in_decades": 7.4}, {"celsius": 250, "log10_per_second": {"r²SCAN+rVV10": -9.3, "CCSD(T) on a cluster": -13.5, "HSE06-D3(BJ)": -12.4, "rev-vdW-DF2": -10.9, "RPBE": -19.8, "ωB97M-V on a cluster": -12.1}, "spread_in_decades": 4.2}, {"celsius": 600, "log10_per_second": {"r²SCAN+rVV10": -5.4, "CCSD(T) on a cluster": -7.9, "HSE06-D3(BJ)": -7.2, "rev-vdW-DF2": -6.3, "RPBE": -11.7, "ωB97M-V on a cluster": -7.0}, "spread_in_decades": 2.5}]}, {"of": "From the path's start over saddle 1. The molecule can desorb instead, so this doesn't rank gases by how readily they react.", "rates": [{"celsius": 25, "log10_per_second": {"r²SCAN+rVV10": -10.0, "CCSD(T) on a cluster": -15.9, "HSE06-D3(BJ)": -13.8, "rev-vdW-DF2": -11.1, "RPBE": null, "ωB97M-V on a cluster": -13.6}, "spread_in_decades": 5.9}, {"celsius": 250, "log10_per_second": {"r²SCAN+rVV10": -1.4, "CCSD(T) on a cluster": -4.8, "HSE06-D3(BJ)": -3.6, "rev-vdW-DF2": -2.0, "RPBE": null, "ωB97M-V on a cluster": -3.4}, "spread_in_decades": 3.4}, {"celsius": 600, "log10_per_second": {"r²SCAN+rVV10": 3.2, "CCSD(T) on a cluster": null, "HSE06-D3(BJ)": null, "rev-vdW-DF2": null, "RPBE": null, "ωB97M-V on a cluster": null}}]}, {"of": "Backwards from the path's end over saddle 1. The molecule can desorb instead, so this doesn't rank gases by how readily they react.", "rates": [{"celsius": 25, "log10_per_second": {"r²SCAN+rVV10": -17.0, "CCSD(T) on a cluster": -24.4, "HSE06-D3(BJ)": -21.8, "rev-vdW-DF2": -18.8, "RPBE": null, "ωB97M-V on a cluster": -21.5}, "spread_in_decades": 7.4}, {"celsius": 250, "log10_per_second": {"r²SCAN+rVV10": -5.3, "CCSD(T) on a cluster": -9.6, "HSE06-D3(BJ)": -8.0, "rev-vdW-DF2": -6.3, "RPBE": null, "ωB97M-V on a cluster": -7.9}, "spread_in_decades": 4.3}, {"celsius": 600, "log10_per_second": {"r²SCAN+rVV10": 0.9, "CCSD(T) on a cluster": -1.6, "HSE06-D3(BJ)": -0.7, "rev-vdW-DF2": 0.3, "RPBE": null, "ωB97M-V on a cluster": -0.6}, "spread_in_decades": 2.5}]}]}, "notes": ["Where two minima follow each other on the path, the saddle between them wasn't located. They can differ in conformation or in bonding."], "states": {"about": "All of these are r²SCAN+rVV10's, unless a key names another method. An atom's number is its place in the cell, and a bonded neighbour is any atom within about 1.3 times the sum of the covalent radii, which at a saddle can be a mere contact. Energies count from the surface before the step, with any arriving gas far away. An imaginary wavenumber is from DFT's curvature along a direction that the optimiser's model gave, so its size is roughly a lower limit. Stiff vibrations are the harmonic ones above 1300 cm⁻¹, of the atoms around the reacting bonds alone. A slab's gap and edges are those of the whole thin slab at its k-points, surface states and underside included, so they aren't the material's own. Where a molecule has no bound empty level, its LUMO is a state of its box. The dipole is the whole cell's, and is positive where its positive end is on top. Bader's charges are from VASP's smooth valence density, in basins that critic2 found, and in tests lay up to 0.23 e from those of our DFT code (about 6% of Si's, and 10% of H's). ", "in_order": [{"state": "the surface before the step", "is": "a minimum", "lengths_Å": {"Si72–O70": 1.61}, "bonded_neighbours_Å": {"O70": "Si79 1.60, Si72 1.61", "Si72": "F96 1.56, F93 1.57, F92 1.57, O70 1.61"}, "bader_charges_e": {"O70": -1.61, "Si72": 3.29}, "gap_eV": {"r²SCAN+rVV10": 6.46, "HSE06-D3(BJ)": 7.62}, "band_edges_from_the_vacuum_eV": {"r²SCAN+rVV10": {"highest_filled": -8.87, "lowest_empty": -2.41}, "HSE06-D3(BJ)": {"highest_filled": -9.85, "lowest_empty": -2.23}}, "dipole_e_Å": -0.9, "angles_deg": {"Si72–O70–Si79": 138}}, {"state": "the arriving gas", "is": "a molecule of COF₂", "lengths_Å": {"F100–C98": 1.32}, "stiff_vibrations_per_cm": [1967], "bonded_neighbours_Å": {"C98": "O99 1.17, F100 1.32, F101 1.32", "F100": "C98 1.32"}, "bader_charges_e": {"C98": 2.46, "F100": -0.65}, "homo_lumo_gap_eV": {"r²SCAN+rVV10": 7.49, "HSE06-D3(BJ)": 9.05}}, {"state": "the path's start", "is": "a minimum", "energy_eV": -0.29, "lengths_Å": {"Si72–F100": 4.03, "O70–C98": 3.4, "F100–C98": 1.32, "Si72–O70": 1.6}, "stiff_vibrations_per_cm": [1958], "bonded_neighbours_Å": {"O70": "Si79 1.60, Si72 1.60", "Si72": "F96 1.56, F93 1.56, F92 1.57, O70 1.60", "C98": "O99 1.17, F101 1.31, F100 1.32", "F100": "C98 1.32"}, "bader_charges_e": {"O70": -1.62, "Si72": 3.29, "C98": 2.47, "F100": -0.66, "sum over the atoms from the gas": 0.0}, "gap_eV": {"r²SCAN+rVV10": 6.47, "HSE06-D3(BJ)": 7.63}, "dipole_e_Å": -0.92}, {"state": "saddle 1", "is": "a saddle", "energy_eV": 0.93, "lengths_Å": {"Si72–F100": 3.41, "O70–C98": 1.86, "F100–C98": 1.32, "Si72–O70": 1.74}, "angles_deg": {"C98–F100–Si72": 40, "O70–Si72–F100": 42, "F100–C98–O70": 97, "Si72–O70–C98": 90}, "imaginary_wavenumber_per_cm": 276, "stiff_vibrations_per_cm": [1658], "bonded_neighbours_Å": {"O70": "Si79 1.62, Si72 1.74", "Si72": "F93 1.57, F96 1.58, F92 1.61, O70 1.74, O99 1.95", "C98": "O99 1.23, F101 1.30, F100 1.32", "F100": "C98 1.32"}, "bader_charges_e": {"O70": -1.49, "Si72": 3.29, "C98": 2.48, "F100": -0.67}, "gap_eV": {"r²SCAN+rVV10": 6.08, "HSE06-D3(BJ)": 7.42}, "dipole_e_Å": -0.93, "other_bonds_since_the_reactants": "Si72–O99 formed"}, {"state": "intermediate 1", "is": "a minimum", "energy_eV": -0.2, "lengths_Å": {"Si72–F100": 3.61, "O70–C98": 1.36, "F100–C98": 1.37, "Si72–O70": 2.76}, "other_bonds_since_the_reactants": "Si72–O99 formed"}, {"state": "intermediate 2", "is": "a minimum", "energy_eV": -0.24, "lengths_Å": {"Si72–F100": 2.78, "O70–C98": 1.34, "F100–C98": 1.37, "Si72–O70": 3.69}, "other_bonds_since_the_reactants": "Si72–O99 formed"}, {"state": "saddle 2", "is": "a saddle", "energy_eV": 0.46, "lengths_Å": {"Si72–F100": 1.83, "O70–C98": 1.28, "F100–C98": 1.81, "Si72–O70": 3.42}, "angles_deg": {"C98–F100–Si72": 85, "O70–Si72–F100": 46, "F100–C98–O70": 107, "Si72–O70–C98": 34}, "imaginary_wavenumber_per_cm": 239, "stiff_vibrations_per_cm": [1356, 1540], "bonded_neighbours_Å": {"O70": "C98 1.28, Si79 1.67", "Si72": "F96 1.57, F92 1.60, F93 1.60, F100 1.83, O99 1.74", "C98": "O99 1.28, O70 1.28, F101 1.31", "F100": "Si72 1.83"}, "bader_charges_e": {"O70": -1.38, "Si72": 3.29, "C98": 2.44, "F100": -0.72}, "gap_eV": {"r²SCAN+rVV10": 5.98, "HSE06-D3(BJ)": 7.34}, "dipole_e_Å": -0.87, "other_bonds_since_the_reactants": "Si72–O99 formed"}, {"state": "the path's end", "is": "a minimum", "energy_eV": -0.7, "lengths_Å": {"Si72–F100": 1.56, "O70–C98": 1.32, "F100–C98": 4.01, "Si72–O70": 5.25}, "stiff_vibrations_per_cm": [1875], "bonded_neighbours_Å": {"O70": "C98 1.32, Si79 1.65", "Si72": "F96 1.56, F93 1.56, F100 1.56, F92 1.57", "C98": "O99 1.19, O70 1.32, F101 1.33", "F100": "Si72 1.56"}, "bader_charges_e": {"O70": -1.39, "Si72": 3.3, "C98": 2.41, "F100": -0.83}, "gap_eV": {"r²SCAN+rVV10": 6.42, "HSE06-D3(BJ)": 7.55}, "dipole_e_Å": -0.68}, {"state": "the surface after the step", "is": "a minimum", "lengths_Å": {"O70–C98": 1.32}, "stiff_vibrations_per_cm": [1879], "bonded_neighbours_Å": {"O70": "C98 1.32, Si79 1.65", "C98": "O99 1.19, O70 1.32, F101 1.33"}, "bader_charges_e": {"O70": -1.39, "C98": 2.4}, "gap_eV": {"r²SCAN+rVV10": 6.45, "HSE06-D3(BJ)": 7.57}, "band_edges_from_the_vacuum_eV": {"r²SCAN+rVV10": {"highest_filled": -8.62, "lowest_empty": -2.18}, "HSE06-D3(BJ)": {"highest_filled": -9.57, "lowest_empty": -1.99}}, "dipole_e_Å": -0.7}, {"state": "the leaving gas", "is": "a molecule of SiF₄", "lengths_Å": {"Si72–F100": 1.56}, "bonded_neighbours_Å": {"Si72": "F96 1.56, F93 1.56, F92 1.56, F100 1.56", "F100": "Si72 1.56"}, "bader_charges_e": {"Si72": 3.3, "F100": -0.82}, "homo_lumo_gap_eV": {"r²SCAN+rVV10": 10.5, "HSE06-D3(BJ)": 11.51}}]}, "structures": {"about": "Positions in Å of the reacting groups and the atoms that hold them, with the vacuum along +z. The minima and saddles are r²SCAN+rVV10's. The slab is periodic in its plane, so two bonded atoms may be printed a cell apart.", "the path's start": "O70 9.92 6.27 15.31; Si72 8.66 7.15 15.75; Si79 11.49 6.32 14.99; F92 8.42 8.26 14.65; F93 8.94 7.90 17.09; F96 7.38 6.28 15.90; C98 9.39 3.81 17.60; O99 9.10 4.92 17.89; F100 10.03 3.44 16.51; F101 9.16 2.74 18.32", "saddle 1": "O70 9.95 6.35 15.42; Si72 8.54 7.37 15.61; Si79 11.51 6.38 15.01; F92 9.18 8.46 14.61; F93 8.72 7.94 17.06; F96 7.03 7.58 15.19; C98 8.98 4.91 16.08; O99 7.95 5.59 16.14; F100 9.24 4.07 15.09; F101 9.63 4.53 17.13", "saddle 2": "O70 9.69 7.25 14.73; Si72 6.46 6.84 15.80; Si79 11.23 6.62 14.86; F92 5.99 5.68 14.81; F93 5.32 7.90 15.39; F96 6.11 6.63 17.32; C98 8.84 7.47 15.67; O99 7.70 8.00 15.42; F100 8.01 5.90 16.02; F101 9.36 7.68 16.86", "the path's end": "O70 9.69 6.96 14.81; Si72 4.62 5.93 15.68; Si79 11.29 6.54 14.89; F92 3.14 5.40 15.71; F93 4.61 7.45 15.32; F96 5.25 5.70 17.08; C98 8.77 6.96 15.76; O99 7.60 6.81 15.59; F100 5.40 5.13 14.58; F101 9.30 7.15 16.96"}, "notes_on_the_results": {"doubts": ["This is one patch of 1.5 nm² of one glass, whose sites differ from each other and from other patches'. It has strained small rings, and hollows about 5 Å deep. Its highest filled level lies at its back."]}, "run_times": ["search for the lowest product with the learned potential PET-MAD and D3(BJ), 2 runs (97 to 101 atoms): 465 to 598 s each on 16 vCPUs (AMD EPYC).", "relaxations with the learned potential PET-MAD and D3(BJ) (97 atoms): 411 s on 8 vCPUs (AMD EPYC).", "search for the step's paths with the learned potential PET-MAD and D3(BJ) (101 atoms): 1,115 s on 16 vCPUs (Intel Xeon).", "starts for a second search with the learned potential PET-MAD and D3(BJ) (101 atoms): 311 s on 8 vCPUs (AMD EPYC).", "searches for saddles and their ends with a learned potential, and not DFT (101 atoms): 73 s on one shared H100.", "single points on a second search's paths with the learned potential PET-MAD and D3(BJ) (101 atoms): 148 s on 4 vCPUs (AMD EPYC).", "first guesses at the step's saddles with the learned potential PET-MAD and D3(BJ) (101 atoms): 437 s on 16 vCPUs (AMD EPYC).", "relaxations with a learned potential, and not DFT (96 atoms): 30 s on one shared H100.", "checks of the proposed structures with the learned potential PET-MAD and D3(BJ) (101 atoms): 52 s on 8 vCPUs (Intel Xeon).", "single points of a molecule or a capped cluster in HSE06-D3(BJ), ωB97M-V, r²SCAN+rVV10, in a triple-zeta basis, in PySCF, 8 runs (4 to 13 atoms): 21 to 118 s each on 8 vCPUs (AMD EPYC, Intel Xeon).", "CCSD(T) of a molecule or a capped cluster in a triple-zeta basis, with MP2 in a quadruple-zeta one, in PySCF, 4 runs (4 to 9 atoms): 21 to 93 s each on 8 vCPUs (AMD EPYC, Intel Xeon).", "CCSD(T) of a molecule or a capped cluster in a triple-zeta basis, with MP2 in a quadruple-zeta one, in PySCF, 4 runs (13 atoms): 574 to 982 s each on 16 vCPUs (AMD EPYC, Intel Xeon)."]}